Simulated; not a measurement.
{"formula": "Mg2SnO4", "space_group": "Imma", "property": "dielectric response", "method": {"name": "r²SCAN perturbation theory, at 0 K", "program": "dft", "known_error": "In our tests against measurements, in r²SCAN, electronic permittivities of main-group and closed-shell compounds were typically 4% too high (65 crystals), and static ones under 20 were 4% off (85, mostly measured at room temperature)."}, "notes": ["The indices and the reflectance, at normal incidence, hold well below the gap and above the vibrations, and the polarisability is by Clausius and Mossotti's relation. A single permittivity is a mean over directions, and the single index and the reflectance follow from the mean electronic permittivity. The principal indices are listed lowest first, and the birefringence is their spread.", "Tensors have x along a and y in the plane of a and b, and a Born tensor is that of the atom at its site's listed position, with a row for each direction of the field. An element's sites are numbered in the structure's order.", "The listed frequencies are harmonic, at Γ and transverse, with each degenerate set given once. Stability away from Γ wasn't calculated.", "The values leave out spin–orbit coupling.", "The remaining notes are on the crystal's structure and ground state.", "The gap in r²SCAN is typically 20 to 30% too narrow, by our tests."], "caution": "The crystal's structure or ground state is in some doubt; see the notes after the results.", "structure": {"cell": {"a": 6.046, "b": 6.216, "c": 8.596}, "sites": [["Mg", "4c", 0.25, 0.25, 0.25], ["Mg", "4e", 0, 0.25, 0.6371], ["Sn", "4a", 0, 0, 0], ["O", "8h", 0, 0.0181, 0.2357], ["O", "8i", 0.2334, 0.25, 0.0037]], "relaxed_in": "r²SCAN", "starting_structure": "a calculated one from the Materials Project"}, "values": {"static_permittivity": 8.11, "electronic_permittivity": 3.24, "ionic_permittivity": 4.87, "refractive_index": 1.8, "principal_refractive_indices": [1.749, 1.807, 1.844], "birefringence": 0.095, "reflectance_below_the_gap": 0.082, "electronic_polarisability_Å3_per_formula_unit": 8.25, "static_permittivity_tensor": [[8.0, 0, 0], [0, 8.8, 0], [0, 0, 7.54]], "electronic_permittivity_tensor": [[3.06, 0, 0], [0, 3.4, 0], [0, 0, 3.26]], "born_charges_e": [{"site": "Mg1", "mean": 1.95, "tensor": [[2.01, 0, 0.46], [0, 1.92, 0], [0.59, 0, 1.94]]}, {"site": "Mg2", "mean": 2.11, "tensor": [[2.29, 0, 0], [0, 1.9, 0], [0, 0, 2.14]]}, {"site": "Sn", "mean": 3.61, "tensor": [[2.9, 0, 0], [0, 4.43, 0.15], [0, 0.14, 3.51]]}, {"site": "O1", "mean": -1.86, "tensor": [[-1.61, 0, 0], [0, -1.87, 0.06], [0, 0.07, -2.09]]}, {"site": "O2", "mean": -1.98, "tensor": [[-1.99, 0, 0.09], [0, -2.26, 0], [0.08, 0, -1.7]]}], "infrared_active_frequencies_cm-1": [130, 166, 208, 224, 267, 276, 374, 395, 398, 405, 406, 415, 425, 470, 471, 500, 538, 579, 591, 630], "permittivity_that_each_adds": [0.04, 0.05, 0.06, 0.05, 0.38, 0.0, 0.16, 0.44, 0.74, 0.0, 0.61, 0.47, 1.19, 0.01, 0.01, 0.03, 0.32, 0.22, 0.04, 0.06], "other_optical_frequencies_cm-1": [123, 254, 260, 272, 295, 299, 341, 389, 397, 399, 403, 475, 486, 512, 520, 527, 545, 622, 656], "highest_polar_longitudinal_frequency_cm-1": 724}, "measured": ["Measured on Mg2SnO4 (alloy, Fd-3m): static permittivity 7.6 (microwave cavity)."], "ground_state": {"method": "r²SCAN", "program": "dft", "energy_above_hull_meV_per_atom": 10, "magnetic_order": "none"}, "notes_on_the_results": {"notes": ["Of the 4.87 that the ions add to the mean permittivity, 1.19 comes from the vibration at 425 cm⁻¹ (kinetic energy 55% O, 32% Mg and 13% Sn), 0.74 from that at 398 cm⁻¹ (65% Mg and 35% O) and 0.61 from that at 406 cm⁻¹ (56% O and 37% Mg). The lowest vibration that adds 0.1 or more is at 267 cm⁻¹ (71% Mg and 29% O), and adds 0.38. The polar vibrations' mean frequency, weighted by what each adds and taken over inverse squares, is 389 cm⁻¹. That leaves out those under 208 cm⁻¹, which together add only 0.09.", "The lowest optical vibration's kinetic energy is 85% Sn, and the highest one's 100% O.", "The structure's symmetry forbids piezoelectricity.", "The remaining notes are on the crystal's structure and ground state.", "The crystal lies 10 meV per atom above another structure of this formula, one from Alexandria in space group P4_122."]}, "run_times": {"this_property": ["r²SCAN DFPT Γ-point phonons, permittivity and Born charges with their ground state (14 atoms, 4×4×4 k-mesh, further k-points of its own for the field's response): 23 s on 16 vCPUs (AMD EPYC)."]}}